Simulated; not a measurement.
{"series": "recombinative desorption, as the strain changes (reaction: H* + H* → H₂(g); crystal: Si₀.₇₅Ge₀.₂₅; face: (001)-2×1; cover of the other sites: none; at the two atoms of one dimer (Si–H and Si–H))", "what_changes": "the strain", "about": "These values are gathered from the members' own records, and the series may have further members that aren't given here. A pair of members is compared in the methods that have both. The methods disagree on it if two put it in opposite orders, each by more than any stated margin, and it's otherwise too close to tell if one is within that margin. Signs are counted likewise. A percentage is null where the mean size is within the margin. Agreement between methods doesn't show that they're right.", "quantities": [{"quantity": "the barrier from the lowest earlier minimum on the surface to the saddle, in eV", "methods_and_checks": ["Plane-wave PAW DFT on slabs in the DFT code, with no zero-point terms. A learned potential proposed the structures, r²SCAN+rVV10 converged them, and any other method is a single point on those. This sort of step missed our check against measurements. Against 6 measured barriers to the desorption of H₂ from Si, Ge and diamond, and of HCl and HBr from Ge, with zero-point terms added and the lowest of our mechanisms for each, r²SCAN+rVV10 was off by 0.33 eV on average (15% of their mean size), and too high in 4. On the same structures the error was 0.34 eV (15%) in HSE06-D3(BJ), 0.43 eV (19%) in rev-vdW-DF2, 0.49 eV (21%) in RPBE. Of 8 differences over 0.3 eV between those cases, r²SCAN+rVV10 had the right sign in 8, and was off by 0.63 eV (39%) on average. Most of the references rest on desorption peaks with an assumed prefactor, and are uncertain by about 15%. The largest misses, on diamond, are each for one mechanism. RPBE has no dispersion term, so can put a state that dispersion binds, as it does a large adsorbed molecule, far too high. The methods' agreement is therefore also counted without it."], "members": [{"member": "that of growth on Si", "r²SCAN+rVV10": 2.46, "HSE06-D3(BJ)": 2.41, "rev-vdW-DF2": 2.29, "RPBE": 2.29}, {"member": "none", "r²SCAN+rVV10": 2.46, "HSE06-D3(BJ)": 2.42, "rev-vdW-DF2": 2.29, "RPBE": 2.3}], "agreement": {"margin": 0.03, "all methods but RPBE": {"on_each_member's_sign": {"agree": 2, "disagree": 0}, "on_each_pair's_order": {"agree": 0, "disagree": 0, "too_close_to_tell": 1}}, "all methods": {"on_each_member's_sign": {"agree": 2, "disagree": 0}, "on_each_pair's_order": {"agree": 0, "disagree": 0, "too_close_to_tell": 1}}, "HSE06-D3(BJ) against r²SCAN+rVV10": {"on_each_member's_sign": {"agree": 2, "disagree": 0}, "on_each_pair's_order": {"agree": 0, "disagree": 0, "too_close_to_tell": 1}, "mean_difference": -0.045, "mean_absolute_difference_as_percent_of_the_mean_size": 1.8, "mean_absolute_difference_in_changes_between_members_as_percent_of_their_mean_size": null}, "rev-vdW-DF2 against r²SCAN+rVV10": {"on_each_member's_sign": {"agree": 2, "disagree": 0}, "on_each_pair's_order": {"agree": 0, "disagree": 0, "too_close_to_tell": 1}, "mean_difference": -0.17, "mean_absolute_difference_as_percent_of_the_mean_size": 6.9, "mean_absolute_difference_in_changes_between_members_as_percent_of_their_mean_size": null}, "RPBE against r²SCAN+rVV10": {"on_each_member's_sign": {"agree": 2, "disagree": 0}, "on_each_pair's_order": {"agree": 0, "disagree": 0, "too_close_to_tell": 1}, "mean_difference": -0.165, "mean_absolute_difference_as_percent_of_the_mean_size": 6.7, "mean_absolute_difference_in_changes_between_members_as_percent_of_their_mean_size": null}}}, {"quantity": "the largest rise on the whole way from the reactants to the products, any desorption included, in eV", "methods_and_checks": ["Plane-wave PAW DFT on slabs in the DFT code, with no zero-point terms. A learned potential proposed the structures, r²SCAN+rVV10 converged them, and any other method is a single point on those. This sort of step missed our check against measurements. Against 6 measured barriers to the desorption of H₂ from Si, Ge and diamond, and of HCl and HBr from Ge, with zero-point terms added and the lowest of our mechanisms for each, r²SCAN+rVV10 was off by 0.33 eV on average (15% of their mean size), and too high in 4. On the same structures the error was 0.34 eV (15%) in HSE06-D3(BJ), 0.43 eV (19%) in rev-vdW-DF2, 0.49 eV (21%) in RPBE. Of 8 differences over 0.3 eV between those cases, r²SCAN+rVV10 had the right sign in 8, and was off by 0.63 eV (39%) on average. Most of the references rest on desorption peaks with an assumed prefactor, and are uncertain by about 15%. The largest misses, on diamond, are each for one mechanism. RPBE has no dispersion term, so can put a state that dispersion binds, as it does a large adsorbed molecule, far too high. The methods' agreement is therefore also counted without it."], "members": [{"member": "that of growth on Si", "r²SCAN+rVV10": 2.46, "HSE06-D3(BJ)": 2.41, "rev-vdW-DF2": 2.29, "RPBE": 2.29}, {"member": "none", "r²SCAN+rVV10": 2.46, "HSE06-D3(BJ)": 2.42, "rev-vdW-DF2": 2.29, "RPBE": 2.3}], "agreement": {"margin": 0.03, "all methods but RPBE": {"on_each_member's_sign": {"agree": 2, "disagree": 0}, "on_each_pair's_order": {"agree": 0, "disagree": 0, "too_close_to_tell": 1}}, "all methods": {"on_each_member's_sign": {"agree": 2, "disagree": 0}, "on_each_pair's_order": {"agree": 0, "disagree": 0, "too_close_to_tell": 1}}, "HSE06-D3(BJ) against r²SCAN+rVV10": {"on_each_member's_sign": {"agree": 2, "disagree": 0}, "on_each_pair's_order": {"agree": 0, "disagree": 0, "too_close_to_tell": 1}, "mean_difference": -0.045, "mean_absolute_difference_as_percent_of_the_mean_size": 1.8, "mean_absolute_difference_in_changes_between_members_as_percent_of_their_mean_size": null}, "rev-vdW-DF2 against r²SCAN+rVV10": {"on_each_member's_sign": {"agree": 2, "disagree": 0}, "on_each_pair's_order": {"agree": 0, "disagree": 0, "too_close_to_tell": 1}, "mean_difference": -0.17, "mean_absolute_difference_as_percent_of_the_mean_size": 6.9, "mean_absolute_difference_in_changes_between_members_as_percent_of_their_mean_size": null}, "RPBE against r²SCAN+rVV10": {"on_each_member's_sign": {"agree": 2, "disagree": 0}, "on_each_pair's_order": {"agree": 0, "disagree": 0, "too_close_to_tell": 1}, "mean_difference": -0.165, "mean_absolute_difference_as_percent_of_the_mean_size": 6.7, "mean_absolute_difference_in_changes_between_members_as_percent_of_their_mean_size": null}}}, {"quantity": "the reaction energy, in eV", "methods_and_checks": ["Plane-wave PAW DFT on slabs in the DFT code, with no zero-point terms. A learned potential proposed the structures, r²SCAN+rVV10 converged them, and any other method is a single point on those. This sort of step missed our check against measurements. Against 6 measured barriers to the desorption of H₂ from Si, Ge and diamond, and of HCl and HBr from Ge, with zero-point terms added and the lowest of our mechanisms for each, r²SCAN+rVV10 was off by 0.33 eV on average (15% of their mean size), and too high in 4. On the same structures the error was 0.34 eV (15%) in HSE06-D3(BJ), 0.43 eV (19%) in rev-vdW-DF2, 0.49 eV (21%) in RPBE. Of 8 differences over 0.3 eV between those cases, r²SCAN+rVV10 had the right sign in 8, and was off by 0.63 eV (39%) on average. Most of the references rest on desorption peaks with an assumed prefactor, and are uncertain by about 15%. The largest misses, on diamond, are each for one mechanism. RPBE has no dispersion term, so can put a state that dispersion binds, as it does a large adsorbed molecule, far too high. The methods' agreement is therefore also counted without it."], "members": [{"member": "that of growth on Si", "r²SCAN+rVV10": 2.02, "HSE06-D3(BJ)": 1.97, "rev-vdW-DF2": 1.74, "RPBE": 1.59}, {"member": "none", "r²SCAN+rVV10": 2.04, "HSE06-D3(BJ)": 1.98, "rev-vdW-DF2": 1.75, "RPBE": 1.61}], "agreement": {"margin": 0.03, "all methods but RPBE": {"on_each_member's_sign": {"agree": 2, "disagree": 0}, "on_each_pair's_order": {"agree": 0, "disagree": 0, "too_close_to_tell": 1}}, "all methods": {"on_each_member's_sign": {"agree": 2, "disagree": 0}, "on_each_pair's_order": {"agree": 0, "disagree": 0, "too_close_to_tell": 1}}, "HSE06-D3(BJ) against r²SCAN+rVV10": {"on_each_member's_sign": {"agree": 2, "disagree": 0}, "on_each_pair's_order": {"agree": 0, "disagree": 0, "too_close_to_tell": 1}, "mean_difference": -0.055, "mean_absolute_difference_as_percent_of_the_mean_size": 2.7, "mean_absolute_difference_in_changes_between_members_as_percent_of_their_mean_size": null}, "rev-vdW-DF2 against r²SCAN+rVV10": {"on_each_member's_sign": {"agree": 2, "disagree": 0}, "on_each_pair's_order": {"agree": 0, "disagree": 0, "too_close_to_tell": 1}, "mean_difference": -0.285, "mean_absolute_difference_as_percent_of_the_mean_size": 14.0, "mean_absolute_difference_in_changes_between_members_as_percent_of_their_mean_size": null}, "RPBE against r²SCAN+rVV10": {"on_each_member's_sign": {"agree": 2, "disagree": 0}, "on_each_pair's_order": {"agree": 0, "disagree": 0, "too_close_to_tell": 1}, "mean_difference": -0.43, "mean_absolute_difference_as_percent_of_the_mean_size": 21.2, "mean_absolute_difference_in_changes_between_members_as_percent_of_their_mean_size": null}}}]}